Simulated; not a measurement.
{"formula": "Pu2Br4F", "space_group": "R-3m", "property": "electric field gradients and quadrupole couplings", "method": {"name": "r²SCAN+U (U = 1 eV on Pu)", "program": "dft", "known_error": "In our tests on 74 crystals, none a known magnet or with a U, 83 quadrupole couplings lay typically 10% from the measured ones, but small ones can be far off, and in four salts with nearly degenerate d orbitals Fe's Mössbauer splittings were mostly 1.6 to 3 times too large."}, "notes": ["The gradients are for atoms at rest. Vzz is the tensor's principal value of largest size. A coupling is the size of eQVzz/h, for the isotope's tabulated quadrupole moment Q (Stone, IAEA, INDC(NDS)-0833, 2021). A site's number counts its element's sites in the structure's order.", "Spin–orbit coupling is left out, which can move the gradients at and beside Pu. In our tests it moved some heavy elements' by next to nothing, and Bi's in Bi₂Se₃ by over half.", "The gradients are those of the magnetic state, whose order, uneven filling of the orbitals or slight distortion can give a site a gradient or an asymmetry that the structure's symmetry forbids. Where it makes a site's atoms differ, the largest is given. An NQR line leaves out the hyperfine field of that order, which would split it.", "The remaining notes are on the crystal's structure and ground state.", "The ground state's moments on plutonium are the spins alone, without the orbital moments that spin–orbit coupling brings. The real moments on plutonium, and their order, may be quite different, and in many such metals they vanish.", "r²SCAN+U can choose the wrong magnetic order, or give one to a crystal that really has none."], "caution": "Some of these results are doubtful; see the notes after them.", "values": {"sites": {"Pu": {"Vzz_1e21_V_per_m2": null}, "Br1": {"Vzz_1e21_V_per_m2": 1.2, "asymmetry": 0.0, "Vzz_axis": "along c (towards a neighbouring Pu)", "isotope": "79Br", "quadrupole_coupling_size_MHz": 8.93, "highest_NQR_line_MHz": 4.46}, "Br2": {"Vzz_1e21_V_per_m2": -8.52, "asymmetry": 0.0, "Vzz_axis": "along c", "isotope": "79Br", "quadrupole_coupling_size_MHz": 63.6, "highest_NQR_line_MHz": 31.8}, "F": {"Vzz_1e21_V_per_m2": 5.97, "asymmetry": 0.0}}}, "structure": {"cell": {"a": 5.151, "c": 26.59}, "sites": [["Pu", "6c", 0, 0, 0.085], ["Br", "6c", 0, 0, 0.2052], ["Br", "6c", 0, 0, 0.386], ["F", "3a", 0, 0, 0]], "relaxed_in": "r²SCAN+U (U = 1 eV on Pu)", "starting_structure": "a calculated one from the Alexandria database"}, "ground_state": {"method": "r²SCAN+U", "program": "dft", "energy_above_hull_meV_per_atom": 23, "magnetic_order": "ferromagnetic", "kind_of_order_is_decided_in_this_method": false}, "notes_on_the_results": {"notes": ["In 10²¹ V/m², Vzz comes out as −22.4 (asymmetry 0.00) at Pu. That isn't given as a value, since the f shell may be partly filled, and this calculation can't be relied on for which of its orbitals are filled.", "By Löwdin's projections, Br1's p orbital along the axis of Vzz holds 1.78 electrons, and the two across it 1.79 each on average; Br2's p orbital along the axis of Vzz holds 1.84 electrons, and the two across it 1.76 each on average. These counts move charge from anions to cations, so they compare only between sites with like neighbours, and to about 0.03 electron. In our tests an imbalance of under 0.2 electron followed the gradient poorly.", "At F, a coarser mesh of k-points may change the gradient by up to a quarter, or by 0.04 × 10²¹ V/m² where it is small.", "The remaining notes are on the crystal's structure and ground state.", "The magnetic order is undecided, since the lowest states are too close to rank with confidence.", "The electrons with a U may settle in several states, and this is the lowest that a search found in this cell.", "The crystal comes out as a metal with its U, which suits insulators: a U favours moments, and an order of charges or orbitals that would open a gap can be missed."]}, "run_times": {"this_property": ["r²SCAN+U single point with electric field gradients, 2 runs (7 atoms, spin-polarised): 62 s (1,323 k-points) and 93 s (2,048 k-points) on 16 vCPUs (Intel Xeon).", "r²SCAN+U single point (7 atoms, 512 k-points, spin-polarised): 3.7 min on 4 vCPUs (Intel Xeon).", "Together these used 56 vCPU-minutes."]}}